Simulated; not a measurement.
{"formula": "Mn2SnTe4", "space_group": "Pnma", "property": "electric field gradients and quadrupole couplings", "method": {"name": "r²SCAN+rVV10", "program": "dft", "known_error": "In our tests on 74 crystals, none a known magnet or with a U, 83 quadrupole couplings lay typically 10% from the measured ones, but small ones can be far off, and in four salts with nearly degenerate d orbitals Fe's Mössbauer splittings were mostly 1.6 to 3 times too large."}, "notes": ["The gradients are for atoms at rest. Vzz is the tensor's principal value of largest size. A coupling is the size of eQVzz/h, for the isotope's tabulated quadrupole moment Q (Stone, IAEA, INDC(NDS)-0833, 2021). A site's number counts its element's sites in the structure's order.", "Spin–orbit coupling is left out, which can move the gradients at and beside Sn and Te. In our tests it moved some heavy elements' by next to nothing, and Bi's in Bi₂Se₃ by over half.", "The gradients are those of the magnetic state, whose order, uneven filling of the orbitals or slight distortion can give a site a gradient or an asymmetry that the structure's symmetry forbids. Where it makes a site's atoms differ, the largest is given. An NQR line leaves out the hyperfine field of that order, which would split it.", "The remaining notes are on the crystal's structure and ground state.", "r²SCAN+rVV10 can give a metal moments that are too large, or that the real one lacks, and can choose the wrong order."], "caution": "Some of these results are doubtful; see the notes after them.", "values": {"sites": {"Mn1": {"Vzz_1e21_V_per_m2": -1.83, "asymmetry": 0.7, "Vzz_axis": "towards a neighbouring Te", "isotope": "55Mn", "quadrupole_coupling_size_MHz": 14.6, "highest_NQR_line_MHz": 4.06}, "Mn2": {"Vzz_1e21_V_per_m2": -1.59, "asymmetry": 0.72, "Vzz_axis": "towards a neighbouring Te", "isotope": "55Mn", "quadrupole_coupling_size_MHz": 12.7, "highest_NQR_line_MHz": 3.53}, "Sn": {"Vzz_1e21_V_per_m2": -0.78, "asymmetry": 0.39}, "Te1": {"Vzz_1e21_V_per_m2": 39.8, "asymmetry": 0.4}, "Te2": {"Vzz_1e21_V_per_m2": 49.6, "asymmetry": 0.12}, "Te3": {"Vzz_1e21_V_per_m2": 39.3, "asymmetry": 0.3}}}, "structure": {"cell": {"a": 14.5, "b": 8.381, "c": 6.986}, "sites": [["Mn", "4a", 0, 0, 0], ["Mn", "4c", 0.2347, 0.25, 0.5046], ["Sn", "4c", 0.4141, 0.25, 0.9158], ["Te", "4c", 0.0846, 0.25, 0.7621], ["Te", "4c", 0.4089, 0.25, 0.309], ["Te", "8d", 0.1706, 0.0051, 0.2353]], "relaxed_in": "r²SCAN+rVV10", "starting_structure": "a calculated one from the Alexandria database"}, "ground_state": {"method": "r²SCAN+rVV10", "program": "dft", "energy_above_hull_meV_per_atom": 55, "magnetic_order": "ferrimagnetic"}, "notes_on_the_results": {"notes": ["By Löwdin's projections, Mn1's d orbitals hold 5.38 electrons, and dxy + dx²−y² − (dxz + dyz)/2 − dz² is −0.02, with z along the axis of Vzz; Mn2's d orbitals hold 5.37 electrons, and dxy + dx²−y² − (dxz + dyz)/2 − dz² is −0.03, with z along the axis of Vzz. These counts move charge from anions to cations, so they compare only between sites with like neighbours, and to about 0.03 electron. A positive imbalance makes Vzz more positive, but uneven p orbitals, which aren't counted, often outweigh it.", "At Sn, Te1, Te2 and Te3, a coarser mesh of k-points may change the gradient by up to a quarter, or by 0.04 × 10²¹ V/m² where it is small.", "The remaining notes are on the crystal's structure and ground state.", "The crystal's relaxation moved far from the starting structure.", "Its opposed Mn moments are equal, as in an antiferromagnet, and it counts as ferrimagnetic only because no symmetry relates their sites.", "A non-collinear magnetic order, of which none was calculated, is likely to be lower."]}, "run_times": {"this_property": ["r²SCAN+rVV10 single point with electric field gradients, 2 runs (28 atoms, spin-polarised): 2.8 min (64 k-points) and 3.9 min (120 k-points) on 16 vCPUs (Intel Xeon).", "r²SCAN+rVV10 single point (28 atoms, 108 k-points, spin-polarised): 4.5 min on 16 vCPUs (Intel Xeon).", "Together these used 3.0 vCPU-hours."]}}